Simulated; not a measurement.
{"formula": "Ta4Nb", "space_group": "I4/m", "property": "electric field gradients and quadrupole couplings", "method": {"name": "r²SCAN", "program": "dft", "known_error": "In our tests on 74 crystals, 83 quadrupole couplings of various elements lay typically 10% from the measured ones, and within 25% four times in five, though small ones can be far off."}, "notes": ["Spin–orbit coupling is left out, which can move the gradients at and beside Ta. In our tests it moved some heavy elements' by next to nothing, and Bi's in Bi₂Se₃ by over half."], "caution": "Some of these results are doubtful; see the notes after them.", "values": {"sites": null}, "structure": {"cell": {"a": 7.381, "c": 3.311}, "sites": [["Ta", "8h", 0.2027, 0.4036, 0], ["Nb", "2a", 0, 0, 0]], "relaxed_in": "r²SCAN", "starting_structure": "a guess, made by putting other elements into another crystal's structure, and relaxing or resizing it with learned potentials"}, "ground_state": {"method": "r²SCAN", "program": "dft", "energy_above_hull_meV_per_atom": 8, "magnetic_order": "none"}, "notes_on_the_results": {"notes": ["The gradients are for atoms at rest. Vzz is the tensor's principal value of largest size, in 10²¹ V/m², and η its asymmetry. C_Q is the size of eQVzz/h, for ⁹³Nb, which has spin 9/2 and Q = −320 mb (Stone, IAEA, INDC(NDS)-0833, 2021). None is given as a value, since a gradient at Nb didn't settle.", "The gradient at Nb didn't settle, since its Vzz of about +0.17 changes by 0.08 on a coarser mesh of k-points.", "Vzz at other sites: Ta −2.58.", "At another element's site that isn't called unsure, a coarser mesh of k-points may change the gradient by up to a quarter, or by 0.04 × 10²¹ V/m² where it is small."]}, "run_times": {"this_property": ["r²SCAN single point with electric field gradients (5 atoms, 4,860 k-points): 10 s on 16 vCPUs (AMD EPYC).", "r²SCAN single point with electric field gradients (5 atoms, 2,187 k-points): 17 s on 4 vCPUs (AMD EPYC).", "Together these used 3.8 vCPU-minutes."]}}